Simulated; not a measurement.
{"material": "amorphous As₅₀Sn₁₅Sb₅Te₃₀", "nominal_atomic_percent": {"As": 50.0, "Sb": 5.0, "Sn": 15.0, "Te": 30.0}, "how_its_cells_were_made": "A learned potential (a NEP) cooled 6 melts of about 100 atoms (starting temperature 1200 K) at 0.7 K/ps, under 0.3 GPa, and another, PET-MAD, annealed them. VASP, in r²SCAN+rVV10 without spin, then relaxed each glass's atoms and volume at 0 K. The melts were cooled under a load, which was chosen to bring six trial glasses near their measured densities. So fast a quench leaves more disorder than a real glass has, and the composition may really crystallise or unmix.", "cell": "Number 3 of 6. One cell's values scatter about the glass's.", "atoms_in_the_cell": {"As": 49, "Sb": 5, "Sn": 15, "Te": 29}, "structure": {"method": "A learned potential's quench, last relaxed in r²SCAN+rVV10 by our DFT code.", "cubic_cell_side_angstrom": 14.185, "positions_angstrom": {"As": [[13.42, 1.73, 11.58], [5.68, 8.59, 9.73], [2.22, 9.18, 6.19], [11.3, 11.97, 7.25], [0.72, 4.63, 2.94], [14.05, 0.83, 9.34], [5.41, 2.03, 7.78], [0.93, 2.44, 6.04], [12.04, 1.63, 8.18], [13.43, 12.59, 9.84], [12.59, 12.63, 0.28], [11.95, 2.4, 4.19], [11.26, 10.85, 2.88], [6.96, 3.74, 6.87], [9.56, 7.73, 2.67], [1.31, 12.21, 11.15], [8.84, 3.12, 8.39], [5.23, 6.06, 12.2], [0.7, 10.46, 7.74], [8.19, 4.85, 10.14], [11.08, 13.16, 3.79], [2.58, 3.05, 2.59], [13.23, 1.5, 2.3], [7.11, 0.16, 0.03], [3.56, 5.27, 13.85], [5.94, 13.98, 5.03], [13.59, 4.14, 4.99], [4.04, 1.21, 5.77], [11.19, 8.63, 6.31], [9.04, 0.6, 6.7], [10.5, 13.95, 8.51], [5.86, 11.07, 9.75], [13.73, 3.64, 1.05], [6.45, 5.59, 8.47], [10.39, 11.57, 0.68], [2.14, 10.28, 9.74], [3.93, 8.02, 11.46], [0.02, 10.77, 14.05], [9.25, 9.88, 3.97], [8.73, 1.49, 12.83], [2.93, 13.75, 9.97], [13.04, 1.05, 6.02], [6.76, 14.13, 7.44], [1.76, 4.83, 12.12], [1.3, 1.03, 3.35], [2.3, 6.47, 10.28], [3.73, 11.86, 8.63], [2.67, 2.86, 10.95], [9.5, 12.51, 5.59]], "Sb": [[13.34, 12.62, 5.6], [1.98, 13.61, 1.23], [10.46, 9.16, 13.59], [4.89, 13.78, 11.83], [5.76, 1.98, 1.47]], "Sn": [[12.11, 13.53, 11.98], [12.46, 5.21, 8.91], [4.96, 4.12, 10.27], [5.86, 9.38, 5.41], [9.7, 3.65, 2.26], [13.35, 8.09, 7.96], [8.89, 13.8, 2.12], [7.86, 6.76, 12.85], [5.76, 5.68, 2.12], [3.82, 9.37, 1.58], [9.06, 6.99, 7.11], [9.85, 9.77, 9.35], [6.94, 11.25, 14.05], [0.89, 7.46, 3.12], [2.15, 13.01, 6.62]], "Te": [[11.75, 7.11, 4.2], [7.99, 6.14, 4.06], [6.81, 1.98, 10.6], [11.88, 10.21, 11.41], [0.94, 6.71, 6.24], [1.1, 11.02, 2.33], [6.71, 8.24, 0.88], [3.8, 7.38, 3.82], [0.12, 7.87, 10.83], [10.06, 6.79, 9.99], [4.24, 7.98, 7.48], [7.19, 11.28, 3.04], [4.56, 13.57, 2.28], [4.13, 11.31, 13.14], [7.67, 4.11, 0.18], [9.32, 13.3, 11.73], [10.71, 1.39, 0.55], [7.36, 10.86, 7.59], [3.94, 3.66, 4.75], [2.05, 7.4, 0.15], [12.98, 8.54, 0.55], [3.68, 11.36, 4.78], [10.48, 4.47, 6.74], [11.72, 5.31, 0.95], [3.48, 1.67, 13.22], [0.93, 3.66, 8.39], [11.56, 3.52, 11.13], [7.85, 9.63, 11.54], [7.51, 1.72, 3.85]]}}, "density": {"method": "The volume that VASP's r²SCAN+rVV10 gave after the learned potential's quench.", "known_error": "It was about 4% under the measured density in 32 chalcogenide glasses and films.", "g_per_cm3": 5.68}, "thermal_conductivity": {"method": "Calculated by the harmonic theory of Allen and Feldman, in r²SCAN+rVV10 without spin, by our plane-wave PAW DFT code. That relaxed the cell's atoms again at its volume, to 0.003 eV/Å, and found its force constants by perturbation theory, at 300 eV and Γ. They were interpolated to 4×4×4 wavevectors. The long-ranged forces of the Born charges are left out in this cell, where the filled and empty levels at that k-point, which may be a defect's, lie within 0.5 eV, and the levels there are smeared by 0.05 eV. A mode's diffusivity sums its couplings to the others by the heat flux, and we gave that sum's delta function a Gaussian's standard deviation of 0.35 meV, which is four spacings of the lower half of the modes. The modes have Bose–Einstein statistics, and the structure is frozen at every temperature. Anharmonicity, the long free paths of sound waves, any electrons' heat and a film's interfaces are left out.", "known_error": "It usually reads low, and it failed its check on changes. For about 35 chalcogenide glasses and films at room temperature, it gave a median of about 0.75 of the measured value, and 0.6 to 1.15 for eight in ten. Most bulk selenides read about 0.7, as did Ge₂Sb₂Te₅, the best-measured film, while one laboratory's films and two Te-rich glasses mostly read high. It followed the changes among bulk Ge–Ga–Se glasses, but among like tellurides it did worse than assuming none. Other temperatures are unchecked, and many such glasses soften or crystallise below 600 K.", "at_300_k_w_per_m_k": 0.182, "along_x_y_and_z_at_300_k_w_per_m_k": [0.187, 0.184, 0.175], "by_temperature_w_per_m_k": {"100 K": 0.168, "150 K": 0.176, "200 K": 0.179, "250 K": 0.181, "300 K": 0.182, "400 K": 0.183, "500 K": 0.183, "600 K": 0.183}}, "run_times": ["r²SCAN+rVV10 relaxation, perturbation theory and Allen–Feldman sums in our DFT code (98 atoms): 865 s on 16 vCPUs (AMD EPYC)."]}